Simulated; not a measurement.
{"formula": "TlMn2OsO8", "space_group": "Cmmm", "property": "relaxed structure and formation energy", "method": {"name": "r²SCAN+U (U = 1.7 eV on Mn)", "program": "dft", "known_error": "On oxides and halides with a U in our tests, it missed measured formation enthalpies by 0.03 eV per atom and volumes by 1% on average. Its competing phases and elements may have used any of our builds. Put on one zero, their energies agreed within 0.13 meV per atom in nine of ten, but about one magnetic run in fifty ended in another state."}, "notes": ["A learned potential took the relaxation's first steps, and DFT finished it. No distortion of lower symmetry was looked for, except any that an order of spins or orbitals brings, so the crystal may be unstable against one.", "The values with spin–orbit coupling rest on a further run, with no atom moved and the spins started along c. All the others leave it out.", "The hull is built from a list of measured and predicted phases of these elements, in the same method. Most of those were relaxed by a learned potential and then loosely by DFT, which in a few left the potential's cell as it was.", "The energies of the metals with a U, and of O₂, F₂ and Cl₂, each have a shift that is fitted to measured formation enthalpies.", "The states at the Fermi level are averaged over about 0.1 eV.", "A label such as O1 counts that element's sites, in the structure's order.", "The formation energy is relative to hcp Tl, Mn's fitted energy, hcp Os and O₂'s fitted energy.", "Our list of phases has no other structure of this formula, so none was compared.", "The magnetic orders were compared without spin–orbit coupling, which is strong on Os, and can change which is lowest.", "r²SCAN+U can choose the wrong magnetic order, or give one to a crystal that really has none."], "caution": "Some of these results are doubtful; see the notes after them.", "structure": {"cell": {"a": 6.433, "b": 6.412, "c": 6.464}, "sites": [["Tl", "2a", 0, 0, 0], ["Mn", "4l", 0, 0.5, 0.2555], ["Os", "2d", 0, 0, 0.5], ["O", "4g", 0.3249, 0, 0], ["O", "4h", 0.2943, 0, 0.5], ["O", "8n", 0, 0.2052, 0.2863]], "relaxed_in": "r²SCAN+U (U = 1.7 eV on Mn)", "before_relaxation": {"source": "a calculated one from the Alexandria database", "space_group": "Cmmm", "cell": {"a": 6.523, "b": 6.992, "c": 6.544}, "sites": [["Tl", "2a", 0, 0, 0], ["Mn", "4l", 0, 0.5, 0.2539], ["Os", "2d", 0, 0, 0.5], ["O", "4g", 0.322, 0, 0], ["O", "4h", 0.2958, 0, 0.5], ["O", "8n", 0, 0.1888, 0.2977]]}}, "values": {"formation_energy_eV_per_atom": -1.386, "energy_above_hull_meV_per_atom": 121, "band_gap_eV": 0.0, "states_at_fermi_level_per_eV_per_atom": 0.24, "unenhanced_sommerfeld_coefficient_mJ_per_K2_per_mol_of_atoms": 0.57, "density_g_per_cm3": 7.88, "volume_Å3_per_atom": 11.11, "magnetic_order": "antiferromagnetic", "kind_of_order_is_decided_in_this_method": true, "net_moment_μB_per_formula_unit": 0.0, "formation_energy_with_spin_orbit_eV_per_atom": -1.381, "band_gap_with_spin_orbit_eV": 0.0, "states_at_fermi_level_with_spin_orbit_per_eV_per_atom": 0.26, "dimensions_of_bonding": 3, "is_polar": false, "nearest_neighbours_Å": {"Os–O": 1.89, "Mn–O": 1.9, "Tl–O": 2.09}, "neighbours": {"Tl": "6 O (2 at 2.09 and 4 at 2.27 Å) [TlO₆ octahedron, angles 71 to 109°]", "Mn": "6 O (2 at 1.90, 2 at 2.00 and 2 at 2.06 Å) [MnO₆ octahedron, angles 69 to 106°]", "Os": "6 O (2 at 1.89 and 4 at 1.91 Å) [OsO₆ octahedron]", "O1": "2 Mn at 2.00 Å and 1 Tl at 2.09 Å", "O2": "1 Os at 1.89 Å and 2 Mn at 2.06 Å", "O3": "1 Mn at 1.90 Å, 1 Os at 1.91 Å (Mn–O–Os 140°) and 1 Tl at 2.27 Å"}, "shortest_distances_of_other_pairs_Å": {"Mn–Mn": 3.16, "Tl–Os": 3.23, "Mn–Os": 3.57, "Tl–Mn": 3.61}, "lowest_mixture_of_other_formulas": [{"formula": "TlMn6O12", "space_group": "C2/m", "share_of_atoms": 0.528, "formation_energy_eV_per_atom": -1.829, "structure_is_by_analogy": true}, {"formula": "OsO4", "space_group": "C2/c", "share_of_atoms": 0.194, "formation_energy_eV_per_atom": -1.141, "structure_is_from": "the Materials Project"}, {"formula": "Tl2OsO5", "space_group": "P6_3/m", "share_of_atoms": 0.178, "formation_energy_eV_per_atom": -1.111, "structure_is_by_analogy": true}, {"formula": "TlOs2O6", "space_group": "R-3m", "share_of_atoms": 0.1, "formation_energy_eV_per_atom": -1.226, "structure_is_by_analogy": true}], "energy_above_that_mixture_meV_per_atom": 121}, "notes_on_the_results": {"notes": ["Through its 6 O, Tl shares edges with 2 Os, and corners with 8 Mn. Through its 6 O, Mn shares edges with 2 Mn, and corners with 4 Tl and 4 Os. Through its 6 O, Os shares edges with 2 Tl, and corners with 8 Mn.", "Occupations of the d shells' natural orbitals, out of 1 for each spin, with U = 1.7 eV on Mn: Mn, majority 0.99 × 2, 0.98, 0.77, 0.57 and minority 0.23, 0.19, 0.10 × 2, 0.04.", "The electrons with a U may settle in several states, and this is the lowest that a search found in this cell.", "The crystal comes out as a metal with its U, which suits insulators: a U favours moments, and an order of charges or orbitals that would open a gap can be missed."]}, "run_times": {"relaxation_and_ground_state": ["The learned potential PET-OMat, first guess at the structure, which DFT may not use (12 atoms): 8 s on 4 vCPUs (AMD EPYC).", "r²SCAN+U single point, 14 runs (spin-polarised): from 9 s (24 atoms, 3×3×3 k-mesh, light settings) to 35 s (12 atoms, 192 k-points, light settings) on 4 vCPUs (Intel Xeon), summing to 4.8 min.", "r²SCAN+U single point, 13 runs (spin-polarised): from 10 s (24 atoms, 96 k-points, light settings) to 44 s (24 atoms, 128 k-points, light settings) on 16 vCPUs, summing to 4.3 min.", "r²SCAN+U search for the lowest filling of the orbitals, 2 runs (3×3×3 k-mesh, spin-polarised, light settings): 13 s (12 atoms) and 19 s (24 atoms) on 4 vCPUs (Intel Xeon).", "r²SCAN+U relaxation, 4 runs (spin-polarised): from 13 s (24 atoms, 128 k-points, 6 steps) to 47 s (24 atoms, 128 k-points, 7 steps) on 16 vCPUs, summing to 2.0 min.", "r²SCAN+U single point, 2 runs (24 atoms, 96 k-points, spin-polarised, light settings): 37 to 41 s each on 16 vCPUs (Intel Xeon).", "r²SCAN+U single point with band energies (24 atoms, 320 k-points, bands at 164 k-points, spin-polarised): 23 s on 16 vCPUs (AMD EPYC).", "r²SCAN+U single point with density of states (24 atoms, 5×5×5 k-mesh, 10×10×10 k-mesh for the density of states, spin-polarised): 23 s on 16 vCPUs (Intel Xeon).", "r²SCAN+U+SOC single point with density of states (24 atoms, 5×5×5 k-mesh, 10×10×10 k-mesh for the density of states): 2.5 min on 16 vCPUs (Intel Xeon).", "Together these used 3.3 vCPU-hours."]}}